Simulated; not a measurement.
{"step": "acac* + CH3OH* → Hacac* + CH3O*", "abbreviations": {"Hacac": "acetylacetone (enol), C5H8O2", "acac": "acetylacetonate, C5H7O2"}, "face": "Mo(111)", "about": "Part of a network of reactions for the thermal atomic layer deposition of Mo on itself. The slab was cut from the crystal at rev-vdW-DF2's lattice (a = 3.149 Å), and is 9.7 Å thick, with its lowest 50% of atoms held. In rev-vdW-DF2 its surface energy is 8% above that of the lowest face that was tried, (110). In rev-vdW-DF2's tests of this slab with Cl, CO and an adatom, a finer k-mesh than the energies' moved an energy of adsorption by up to 0.03 eV (1.5%), a wider cell (where the site was the same) by 0.010 eV (0.6%), and more held layers by 0.06 eV (3.7%), where the percentages are of those energies' mean size.", "method": "Plane-wave PAW DFT in our DFT code. rev-vdW-DF2 made the structures and vibrations, from starts that learned potentials proposed, and r²SCAN+rVV10, optB88-vdW and RPBE are single points on those structures. optB88-vdW is close kin to rev-vdW-DF2, so their agreement shows little, and RPBE has no dispersion, so it binds large fragments too weakly. A star marks what is adsorbed. Each fragment is alone in its cell on a clean face, where a film that grows is crowded and rough. Energies are electronic, with no zero-point energy unless they say so. The slab is Mo84, with its lowest 42 atoms held, in a cell of 1.20 nm² by 27.5 Å, with a dipole correction. Its k-mesh is 2×2 shifted for structures and 3×3 shifted for energies, which are extrapolated from a Gaussian smearing of 0.2 eV. Each energy had a search for lower electronic states. rev-vdW-DF2's also tested for a magnet, and the other methods have spin only where it found one. Wavenumbers are with the slab held still, so by the reduced mass the stretch of a bond to one of its atoms is too low, by up to about half where that atom is much the lighter. Reactants and products are each at their lowest found, and apart, from runs that aren't among those timed here. Atoms count as bonded within 1.22 times the sum of their covalent radii plus 0.1 Å, and hollows of different stacking aren't told apart.", "search": "The learned potential PET-MAD began 18 scans and 40 guesses with the bonds half made, and refined the lowest, which it also tried at 24 other places. Another learned potential climbed from 32 copies of the lowest tops. DFT tried 5 of the lowest paths, and a lower one may exist. Moves between sites and conformers are taken to be faster than the step. One calculator jumped between all these structures, which is the likely cause of any warning on its trajectory's energy.", "known_errors": ["Against 15 barriers of small molecules on Ru, Rh, Ir and NiAl, derived from measurements (three are those of functionals that match molecular beams, one of them RPBE), the mean absolute error was 0.41 eV (46% of the mean size) in rev-vdW-DF2, 0.50 (55%) in r²SCAN+rVV10, 0.35 (39%) in optB88-vdW and 0.16 (18%) in RPBE. On average rev-vdW-DF2 put the 7 from the gas 0.56 eV (77%) too low, the 5 splittings on the surface 0.29 eV (31%) too low and the 3 recombinations 0.28 eV (22%) too high. In rev-vdW-DF2, 29 differences between them of over 0.2 eV (0.87 on average) were 58% off, and 86% had the right sign. So rev-vdW-DF2 missed our pass mark (0.2 eV and 25%, with differences under 50% off and 85% right in sign). RPBE met it. Trends between faces are barely tested. No measured case had a halogen, a precursor or a large ligand, or was on Mo or a silicide.", "A random 162 steps were searched again on PET-MAD alone, about three times as hard and from another seed. In rev-vdW-DF2 its top was over 0.1 eV lower (about 14% of a typical barrier) in 24, and that much higher in 11. Only 10 of the lower ones were converged saddles that lead to the products, and those were at most 0.5 eV lower.", "As a test of the program alone, VASP made r²SCAN+rVV10 single points on the same structures for 1099 steps of smaller fragments without spin. Its barriers differed from our DFT code's by a mean 0.004 eV (0.6% of their mean size), and by at most 0.03."], "outcome": "The top is a saddle that was converged on DFT's forces, with a negative curvature along its mode. DFT relaxations from its two sides gave the structures before and after it. Those could stop at 0.05 eV/Å, so either may be a shelf and no true minimum.", "top_above_the_reactants_eV": {"rev-vdW-DF2": 0.1, "r²SCAN+rVV10": 0.13, "optB88-vdW": 0.05, "RPBE": 0.22, "range": "0.17 eV, 136% of their mean size (0.08 eV without RPBE)"}, "reaction_energy_eV": {"rev-vdW-DF2": -0.02, "r²SCAN+rVV10": -0.08, "optB88-vdW": -0.06, "RPBE": 0.14, "range": "0.22 eV, of values near zero (0.06 eV without RPBE)", "signs": "differ, but only by RPBE's"}, "rates": {"about": "By transition-state theory, at kT/h over the highest in free energy of the top and the two sides, with no tunnelling, diffusion or count of equivalent paths. Where two fragments meet, a constant is per site, and is to be multiplied by both coverages. The adsorbate's atoms vibrate harmonically on a rigid slab, with imaginary modes and those under 50 cm⁻¹ raised to that, which understates the entropy of what is loosely bound.", "°C": [200, 300, 400], "forward": {"rev-vdW-DF2_zero_point_change_to_the_top_eV": -0.07, "rev-vdW-DF2_prefactor_over_the_top_at_300_°C_per_s": "1.2e+12", "log10_rate_constant_per_s": {"rev-vdW-DF2": [11.8, 11.8, 11.8], "r²SCAN+rVV10": [11.4, 11.5, 11.6], "optB88-vdW": [12.2, 12.2, 12.2], "RPBE": [10.4, 10.7, 10.9], "range": [1.8, 1.5, 1.3], "range_without_RPBE": [0.8, 0.7, 0.6]}}, "backward": {"rev-vdW-DF2_zero_point_change_to_the_top_eV": -0.03, "rev-vdW-DF2_prefactor_over_the_top_at_300_°C_per_s": "6.5e+12", "log10_rate_constant_per_s": {"rev-vdW-DF2": [11.8, 12.0, 12.1], "r²SCAN+rVV10": [10.9, 11.2, 11.5], "optB88-vdW": [11.9, 12.1, 12.2], "RPBE": [12.3, 12.4, 12.4], "range": [1.4, 1.2, 0.9], "range_without_RPBE": [1.0, 0.9, 0.7]}}}, "in_rev-vdW-DF2": {"apart": {"acac*": "C to 2 Mo (×2); O to 2 Mo (×2); C to 1 Mo", "CH3OH*": "O to 1 Mo", "Hacac*": "C to 2 Mo (×2); O to 1 Mo (×2); C to 1 Mo", "CH3O*": "O to 2 Mo"}, "along_the_path": {"before": {"eV_against_the_top_on_the_structures_mesh": -0.08, "parting_O19–H20_Å": 1.03, "forming_O14–H20_Å": 1.52, "bonded": "C to 1 Mo (×3); O to 2 Mo (×2); O to 1 Mo"}, "top": {"eV_against_the_top_on_the_structures_mesh": 0.0, "parting_O19–H20_Å": 1.35, "forming_O14–H20_Å": 1.11, "bonded": "C to 2 Mo; O to 2 Mo; C to 1 Mo (×2); O to 1 Mo (×2)"}, "after": {"eV_against_the_top_on_the_structures_mesh": 0.0, "parting_O19–H20_Å": 1.43, "forming_O14–H20_Å": 1.07, "bonded": "C to 2 Mo; O to 2 Mo; C to 1 Mo (×2); O to 1 Mo (×2)"}}, "at_the_top": {"bonds_to_the_slab_Å": {"C5–Mo(s)": [2.35, 2.69], "O6–Mo(s)": [2.15, 2.17], "C7–Mo(s)": [2.28], "C9–Mo(s)": [2.24], "O14–Mo(s)": [2.23], "O19–Mo(s)": [2.04]}, "own_bonds_Å": {"C1–C5": 1.51, "C5–O6": 1.4, "C5–C7": 1.43, "C7–C9": 1.45, "C9–C10": 1.51, "C9–O14": 1.46, "C15–O19": 1.42}, "bader_charge_e": -1.75, "bader_charges_e": {"C1": 0.04, "C5": 0.32, "O6": -1.12, "C7": -0.16, "C9": 0.2, "C10": 0.04, "O14": -1.13, "C15": 0.5, "O19": -1.13}, "work_function_eV": {"clean": 4.27, "with_it": 3.74}, "d_band_centre_of_the_bonded_atoms_when_clean_eV": -0.14, "largest_move_of_a_slab_atom_Å": 0.16, "wavenumbers_cm-1": "12 57 71 96 109 119 143 155 174 187 187 199 257 282 307 339 367 387 431 475 498 530 559 738 790 803 916 968 972 999 1011 1030 1092 1114 1126 1205 1245 1274 1340 1352 1369 1394 1404 1407 1418 1421 1425 1431 1434 1550 2882 2891 2893 2943 2951 2969 2970 2984 3020 3038", "structure_Å": "C1 0.00 0.00 2.75; H2 -0.84 0.69 2.93; H3 0.82 0.60 2.31; H4 0.34 -0.40 3.72; C5 -0.37 -1.14 1.82; O6 0.78 -1.80 1.35; C7 -1.58 -1.89 1.89; H8 -1.46 -2.94 1.58; C9 -2.92 -1.34 1.88; C10 -3.49 -0.34 2.84; H11 -3.65 -0.79 3.84; H12 -2.84 0.54 2.97; H13 -4.46 0.03 2.46; O14 -3.95 -2.32 1.52; C15 -3.90 -5.40 3.00; H16 -3.82 -4.91 3.99; H17 -4.97 -5.52 2.74; H18 -3.44 -6.39 3.05; O19 -3.25 -4.59 2.03; H20 -3.71 -3.33 1.89; Mo(s) 0.71 -0.98 -0.63; Mo(s) -1.84 -0.47 0.12; Mo(s) 1.48 -3.41 0.08; Mo(s) -3.50 -2.46 -0.67; Mo(s) -2.70 -4.98 0.10"}}, "doubts": ["Some of these results are doubtful; see the notes after them."], "notes_on_the_results": {"doubts": ["On a rigid slab the saddle has no imaginary mode, so its lowest one is left out of the rates."]}, "run_times": ["a search for a fragment's poses with the learned potential PET-MAD (98 atoms): 858 s on 16 vCPUs (AMD EPYC).", "a search for a step's saddles with the learned potential PET-MAD (104 atoms): 1,437 s on 16 vCPUs (AMD EPYC).", "rev-vdW-DF2 search for a saddle and its ends in our DFT code, with the learned potential PET-MAD choosing the steps, 2 runs (104 atoms): 1,577 to 3,789 s each on 16 vCPUs (Intel Xeon).", "rev-vdW-DF2 relaxation of a slab in our DFT code (84 atoms): 71 s on 16 vCPUs (Intel Xeon).", "rev-vdW-DF2 single point on a slab in our DFT code, with a search for lower electronic states, 3 runs (84 to 104 atoms): 73 to 595 s each on 16 vCPUs (AMD EPYC, Intel Xeon).", "r²SCAN+rVV10 single point on a slab in our DFT code, with a search for lower electronic states, 2 runs (84 to 104 atoms): 220 to 372 s each on 16 vCPUs (AMD EPYC).", "optB88-vdW single point on a slab in our DFT code, with a search for lower electronic states, 2 runs (84 to 104 atoms): 70 to 101 s each on 16 vCPUs (AMD EPYC).", "RPBE single point on a slab in our DFT code, with a search for lower electronic states, 2 runs (84 to 104 atoms): 80 to 95 s each on 16 vCPUs (AMD EPYC).", "searches for saddles and their ends with a learned potential, and not DFT (104 atoms): 27 s on one shared H100.", "rev-vdW-DF2 force constants of an adsorbate by finite differences in our DFT code, 4 runs (104 atoms): 1,043 to 2,452 s each on 16 vCPUs (AMD EPYC, Intel Xeon)."]}